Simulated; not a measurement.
{"formula": "La4MgIr", "space_group": "F-43m", "property": "plasma frequency and Fermi velocity", "method": {"name": "r²SCAN", "program": "The DFT code and BoltzTraP2 26.3.1", "known_error": "In our tests on 28 metals, its plasma frequencies missed the measured ones by 13% in the median and were mostly too high, most of all in the magnets Fe and FeSn, at 1.7 and 2.6 times the measured."}, "notes": ["BoltzTraP2 interpolated the bands from 35 irreducible k-points. The sums over the Fermi surface are at 300 K, without spin–orbit coupling. The plasma frequency is Drude's, unscreened. All electrons are taken to have one mean free path λ, which isn't calculated. Correlations that make electrons heavier are left out."], "values": {"plasma_frequency_eV": 1.39, "rms_fermi_velocity_1e5_m_per_s": 1.64, "resistivity_times_mean_free_path_1e-16_ohm_m2": 45.8}, "structure": {"cell": {"a": 14.417}, "sites": [["La", "16e", 0.0949, 0.0949, 0.0949], ["La", "24f", 0.3098, 0, 0], ["La", "24g", 0.5615, 0.25, 0.25], ["Mg", "16e", 0.3278, 0.3278, 0.3278], ["Ir", "16e", 0.891, 0.891, 0.891]], "relaxed_in": "r²SCAN", "starting_structure": "a calculated one from the Materials Project"}, "ground_state": {"method": "r²SCAN", "program": "dft", "energy_above_hull_meV_per_atom": 0, "magnetic_order": "none"}, "run_times": {"this_property": ["r²SCAN single point with band energies, 5 runs (24 atoms, 4×4×4 k-mesh): from 31 s (bands at 10 k-points) to 4.9 min (bands at 320 k-points) on 16 vCPUs (AMD EPYC), summing to 11 min.", "BoltzTraP2, band interpolation and Boltzmann transport, 3 runs (24 atoms, 18 bands): from 3 s (35 irreducible k-points) to 4 s (20 irreducible k-points) on 4 vCPUs, summing to 11 s.", "Together these used 3.0 vCPU-hours."]}}